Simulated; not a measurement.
{"formula": "SrAl2S4", "space_group": "Fddd", "property": "point defect", "of": {"defect": "Li on Sr's site", "site": ["Sr", "8b", 0.125, 0.125, 0.625]}, "method": {"name": "r²SCAN supercell at one k-point, searched from several starting structures in PBEsol, corrected for its size, and set against HSE06's band edges", "program": "VASP 6.6.1, with our DFT code for the band edges and the permittivity, and pydefect 0.10.1 for the correction", "known_error": "Twenty-four acceptors' levels were 0.26 eV from measured ones on average, and mostly too deep; formation energies were 0.5 eV off for Schottky and Frenkel pairs, nearly all in halides, and a like calculation of neutral oxygen vacancies was 0.8 eV off."}, "notes": ["This Li has no valence electron left to give once the defect's charge is −1, so at +3 the further holes are on the host's atoms. Only the nearest neighbours are listed, so longer bonds may be left out.", "The remaining notes are on the crystal's structure and ground state.", "The gap in r²SCAN is typically 20 to 30% too narrow, by our tests."], "caution": "Some of these results are doubtful; see the notes after them.", "values": {"stable_charges": null, "transition_levels": null, "formation_energy_with_fermi_level_at_valence_band_top_eV": null, "formation_energy_with_fermi_level_in_mid_gap_eV": null}, "structure": {"origin_choice": 2, "cell": {"a": 12.174, "b": 20.55, "c": 21.04}, "sites": [["Sr", "8a", 0.125, 0.125, 0.125], ["Sr", "8b", 0.125, 0.125, 0.625], ["Sr", "16g", 0.125, 0.125, 0.3736], ["Al", "32h", 0.084, 0.303, 0.2499], ["Al", "32h", 0.1219, 0.2627, 0.7504], ["S", "32h", 0.0007, 0, 0.9189], ["S", "32h", 0.0009, 0.2503, 0.6693], ["S", "32h", 0.0097, 0.3459, 0.4992], ["S", "32h", 0.014, 0.0747, 0.7507]], "relaxed_in": "r²SCAN", "starting_structure": "a calculated one from the Materials Project"}, "ground_state": {"method": "r²SCAN", "program": "our DFT code", "energy_above_hull_meV_per_atom": 0, "magnetic_order": "none"}, "notes_on_the_results": {"notes": ["Charges from +3 to −1 were calculated, in a supercell of 56 atoms whose images lie 11.9 Å apart. There, at one mean-value k-point, away from Γ, VASP relaxed 19 defect structures with PBEsol, and then, with r²SCAN, the best at each charge that the defect held. A relaxation stops, often at its first step in the second functional, once it is predicted to gain under 4 meV more in the first or 8 meV in the second, and that gain is counted. One that runs out of steps may have up to 50 meV left. The size correction (after Kumagai and Oba) uses a static permittivity of 7.4 to 8.2 by axis. Of three sites it is on the one that is lowest at a charge of −1, by 0.01 and 0.02 eV in PBEsol. Its other charges were started only there, and on another site its levels may differ.", "The band edges are HSE06's, by our DFT code, 4.8 eV apart. Aligned by the mean electrostatic potential, HSE06's valence-band top lies 0.44 eV below r²SCAN's, and its conduction-band bottom 0.21 eV above r²SCAN's, whose gap is 4.16 eV with the supercell's settings. Unless it is said below, a deep level stays put while those edges move, so its depth changes by that edge's shift.", "The defect's levels aren't settled, since at a charge of +1 the whole cell rearranged. Started from the same rearrangement, the perfect supercell gains nothing that matters in PBEsol, so the rearrangement is the defect's own, and reaches too far for this cell.", "The study goes on without counting those runs of the defect, so none of the numbers below is settled. As the Fermi level rises through the gap, the defect's charge goes from +3 to 0, then −1. (+3/0) isn't settled: at a charge of +2, its electron might trap itself in so polar a crystal, and no distortion that would trap it was calculated. (0/−1) lies 0.96 eV above the valence-band top and 3.86 eV below the conduction-band bottom: its hole traps itself on a pair of S that were 3.39 Å apart. That comes from the closed shell's own orbital, counted from the band edge, which avoids the self-interaction that spreads such a carrier. This level moves with that edge, so HSE06's shift is no part of its depth. A missing state could only deepen the acceptor level.", "At a charge of −1, it has 4 S at 2.60 to 3.28 Å, where Sr had 8 S at 3.14 Å (of which 4 S are now 3.39 to 3.92 Å away), and lies 0.8 Å off the site. At a charge of +3, it has 6 S at 2.66 to 3.31 Å, where Sr had 8 S at 3.14 Å (of which 2 S are now 3.86 to 3.90 Å away), and lies 1.3 Å off the site, and 2 S atoms have moved 1.5 Å off their sites, and two S have formed a bond of 2.14 Å. At a charge of 0 the defect has the trapped hole. It is shared by two S, which close from 3.39 to 3.06 Å and hold 51% and 34% of its orbital.", "Formation energy, not settled: 0.27 eV with the Fermi level in mid-gap (1.06 eV at the valence-band top and −2.13 eV at the conduction-band bottom), under the conditions of growth that favour the defect most, with chemical potentials, counted from the elements at 0 K, of −2.79 eV for Li and −5.69 eV for Sr, in equilibrium with elemental S, solid Al₂S₃ from the Materials Project and solid LiAlS₂ from the Materials Project. Where the energy is below zero, the defect would form until it had moved the Fermi level.", "At a charge of 0 the defect can capture an electron from the conduction-band bottom, which frees 3.86 eV. Its luminescence isn't settled, since its levels aren't, so these numbers are only for information. The atoms then move, by 2.9 amu^½ Å in mass-weighted distance, and give 0.89 eV to phonons, so the emission peaks at 2.96 eV. Of that relaxation, 0.18 eV is the correction for the cell's size, mostly for the ions' polarisation beyond it. The motion and its forces are only those within the cell. By the forces that set off that motion, the phonons' mean energy is 37 meV, and so the Huang–Rhys factor is 24. That makes the band 0.43 eV wide at half its height in the cold, and 0.55 eV at 300 K. The two states' parabolas cross 2.5 eV up, which is the classical barrier to capture without light. Any error in HSE06's gap passes into these energies.", "At a charge of +3 and +1 at least one starting structure didn't settle, or rearranged the whole cell, and is left out.", "These further numbers aren't settled. A state at a charge of +2 isn't counted, since this method can't put a further, loosely held hole on the same footing as the trapped first one. A state at a charge of +1 isn't counted, since the whole cell rearranged. If they are counted, then by r²SCAN's own states, at +3, +2, +1, 0 and −1, without the trapped one, the metastable (+2/+1) lies 0.13 eV above the valence-band top, (+3/+1) lies 0.16 eV above the valence-band top, the metastable (+3/+2) lies 0.19 eV above the valence-band top and (+1/−1) lies 0.65 eV above the valence-band top."]}, "run_times": {"this_property": ["Our DFT code, r²SCAN single point (56 atoms, 2×2×2 k-mesh): 31 s on 4 vCPUs (AMD EPYC).", "Our DFT code, HSE06 single point with band energies (56 atoms, 4 k-points, bands at 1 k-point): 3.6 min on 32 vCPUs (AMD EPYC).", "Our DFT code, r²SCAN single point with band energies (56 atoms, 3×3×3 k-mesh, bands at 4 k-points): 23 s on 16 vCPUs (AMD EPYC).", "Our DFT code, r²SCAN DFPT Γ-point phonons, permittivity and Born charges with their ground state (56 atoms, 2×2×2 k-mesh, further k-points of its own for the field's response): 3.5 min on 16 vCPUs (AMD EPYC).", "pydefect, finite-size charge corrections, 29 runs: 2 to 3 s each on 4 vCPUs (Intel Xeon), summing to 62 s.", "Its runs, timed or not, include those on the perfect crystal, and any on an element, but not those behind its hull of competing phases."]}}